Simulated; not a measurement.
{"formula": "CdSeO3", "space_group": "Pnma", "property": "refractive index and optical absorption", "method": {"name": "r²SCAN by independent particles, moved to HSE06's gap, without excitons, local fields, phonons or spin–orbit coupling", "program": "dft", "known_error": "In our tests on 54 crystals with direct gaps over 1.2 eV, it missed the refractive index measured below the gap by 3% on average, while Abbe numbers were about a quarter too high, and absorption near the edge was often only half the measured."}, "notes": ["Local fields, which are strong in a molecule or a molecular ion, would lower the index most along its bonds, and can halve the birefringence.", "Coordinates of k are in the reciprocal axes of the conventional cell.", "The remaining notes are on the crystal's structure and ground state.", "The gap in r²SCAN is typically 20 to 30% too narrow, by our tests."], "structure": {"cell": {"a": 6.325, "b": 8.119, "c": 5.306}, "sites": [["Cd", "4a", 0, 0, 0], ["Se", "4c", 0.0293, 0.25, 0.4831], ["O", "4c", 0.0893, 0.25, 0.7971], ["O", "8d", 0.175, 0.0872, 0.3693]], "relaxed_in": "r²SCAN", "starting_structure": "a measured one from the Crystallography Open Database"}, "values": {"refractive_index_at_long_wavelengths": 1.97, "electronic_permittivity": 3.88, "refractive_index_at_589_nm": 2.01, "refractive_index_at_589_nm_by_polarisation": {"along a": 1.92, "along b": 2.06, "along c": 2.05}, "birefringence_at_long_wavelengths": 0.128, "birefringence_at_589_nm": 0.136, "abbe_number": 33, "onset_of_direct_absorption_at_1_per_μm_eV": 5.22, "onset_above_band_gap_eV": 0.53, "onset_of_direct_absorption_at_10_per_μm_eV": 5.35, "direct_absorption_at_589_nm_per_μm": 0, "efficiency_of_an_ideal_solar_cell_0.5_μm_thick_by_direct_absorption_percent": 0.0}, "ground_state": {"method": "r²SCAN", "program": "dft", "energy_above_hull_meV_per_atom": 0, "magnetic_order": "none"}, "notes_on_the_results": {"notes": ["Every transition is moved up by 0.91 eV, which makes the least direct gap 4.84 eV, as in HSE06. The band gap in HSE06 is 4.70 eV, and without phonons nothing is absorbed between the two.", "The transition across r²SCAN's least direct gap, at a point near k = (0.2, 0, 0), is weak: its Kane energy 2|p|²/m is 0.04 eV, as a mean over polarisations (0.00 along a, 0.00 along b and 0.13 along c). The first transition at that point whose mean Kane energy is 1 eV or more lies 1.40 eV higher.", "Direct absorption that is under 1 per μm, but can still matter in a thick piece, begins at the least direct gap of 4.84 eV.", "Some polarisation reaches 1 per μm at 5.17 eV, and at 5.26 eV all of them do, a spread of 0.09 eV. By axis, it is first reached at 5.17 eV along a, 5.22 eV along b and 5.26 eV along c.", "Up to 12 eV, the mean ε₂, smoothed, has peaks of 5.1 at 6.8 eV and 3.1 at 10.9 eV.", "The onsets share the error of HSE06's gap. In our tests on crystals other than halides to which it gave 4 to 6 eV, HSE06 missed 14 measured band gaps by 0.4 eV on average, nearly always too narrow, and 28 edges of absorption by as much, either way."]}, "run_times": {"this_property": ["HSE06 single point with band energies (20 atoms, 24 k-points, bands at 8 k-points): 34 s on 16 vCPUs (AMD EPYC).", "r²SCAN single point with independent-particle optics, 2 runs (20 atoms, 72 k-points): 23 s (1 k-point for the optics, 35 empty bands) and 11 min (60 empty bands) on 4 vCPUs (AMD EPYC).", "Together these used 55 vCPU-minutes."]}}